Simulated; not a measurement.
{"formula": "TaMn2Pt", "space_group": "P4/mmm", "property": "orbital make-up of the electronic states", "method": {"name": "r²SCAN, with Löwdin's projections of the states", "program": "our DFT code", "known_error": "In our tests on 61 crystals, our DFT code and VASP agreed within 0.05 eV on a centre and 1 point on a share nine times in ten, but another choice of orbitals often changes a share by 10 to 60% of itself, and typically moves a centre by 0.1 eV, or by 0.3 for an early metal's d and 0.7 for a metal's p."}, "notes": ["Our DFT code projects the states on free atoms' orbitals, made orthogonal by Löwdin's method, and our own script averages over energy, so counts and shares are approximate.", "A shell's centre is the mean energy of the middle 80% of its filled states, over all its element's atoms, and its marks are the means around their 10% and 90% points. Its count includes its share of the bonds, so a formally empty shell has one too.", "Energies are from the Fermi level, and states are counted down to −12 eV, or −17 for Ta 5d. A shell may have gaps between its marks, so its centre is a mean and needn't be a level. Weight in a distant band can pull a mark far out, and the centre too.", "Densities of states are of both spins, and are converged to about 5%, except beside narrow peaks and in dips. Those at the Fermi level are averaged over about 0.1 eV, so beside a steep edge they take in its tail.", "The rest of the states lies in shells that aren't named, such as most elements' outer s, or in no orbital, as between the atoms. Most metals' empty p shells aren't projected on, so their neighbours' counts and shares take in part of that weight.", "These states are calculated without spin–orbit coupling, which would split Pt 5d and Ta 5d.", "The remaining notes are on the crystal's structure and ground state.", "The magnetic orders were compared without spin–orbit coupling, which is strong on Ta, and can change which is lowest.", "r²SCAN can give a metal moments that are too large, or that the real one lacks, and can choose the wrong order.", "r²SCAN's large moments on Mn made several metals' volumes over 5% too large in our tests."], "values": {"filled_shells": {"Ta 5d": {"electrons_per_atom": 4.1, "centre_eV": -2.86, "lower_mark_eV": -5.6, "upper_mark_eV": -0.8}, "Mn 3d": {"electrons_per_atom": 5.7, "centre_eV": -2.68, "lower_mark_eV": -4.9, "upper_mark_eV": -1.0}, "Pt 5d": {"electrons_per_atom": 8.9, "centre_eV": -4.25, "lower_mark_eV": -5.7, "upper_mark_eV": -1.9}}, "states_at_the_fermi_level_per_eV_per_atom": 0.48, "mean_states_per_eV_per_atom_in_ranges_from_the_fermi_level": {"−1.5 to 0 eV": 0.73, "−0.3 to 0 eV": 0.38, "0 to 0.3 eV": 0.52, "0 to 1.5 eV": 0.87}, "shares_at_the_fermi_level_percent": {"Mn 3d": 54, "Ta 5d": 20, "Pt 5d": 7, "the rest": 19}, "states_at_the_fermi_level_per_eV_per_atom_of_its_element": {"Ta 5d": 0.38, "Mn 3d": 0.51, "Pt 5d": 0.14}}, "structure": {"cell": {"a": 4.058, "c": 3.565}, "sites": [["Ta", "1a", 0, 0, 0], ["Mn", "2e", 0, 0.5, 0.5], ["Pt", "1c", 0.5, 0.5, 0]], "relaxed_in": "r²SCAN", "starting_structure": "a calculated one from the Alexandria database"}, "ground_state": {"method": "r²SCAN", "program": "our DFT code", "energy_above_hull_meV_per_atom": 98, "magnetic_order": "ferrimagnetic"}, "notes_on_the_results": {"notes": ["Within 1.5 eV of the Fermi level the density of states, per eV and atom and averaged over about 0.1 eV, is highest (1.17) at the lower end of that range. Within 1.5 eV of the Fermi level it is lowest (0.35) at −0.20 eV."]}, "run_times": {"this_property": ["Our DFT code, r²SCAN single point with density of states (4 atoms, 810 k-points, 4,608-point k-mesh for the density of states, spin-polarised): 75 s on 4 vCPUs (Intel Xeon)."]}}